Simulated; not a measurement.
{"formula": "La3C2I3", "space_group": "C222_1", "property": "relaxed structure and formation energy", "method": {"name": "r²SCAN+rVV10", "program": "dft"}, "notes": ["A learned potential took the relaxation's first steps, and DFT finished it. No distortion of lower symmetry was looked for, except any that an order of spins or orbitals brings, so the crystal may be unstable against one.", "The values with spin–orbit coupling rest on a further run, with no atom moved. All the others leave it out.", "The hull is built from a list of measured and predicted phases of these elements, in the same method. Most of those were relaxed by a learned potential and then loosely by DFT, which in a few left the potential's cell as it was.", "A label such as La1 counts that element's sites, in the structure's order.", "The formation energy is relative to double hcp La, graphite and solid I₂.", "Our list of phases has no other structure of this formula, so none was compared."], "caution": "Some of these results are doubtful; see the notes after them.", "values": {"formation_energy_eV_per_atom": -1.26, "energy_above_hull_meV_per_atom": 0, "cohesive_energy_eV_per_atom": 5.32, "band_gap_eV": 0.07, "gap_is_direct": true, "least_direct_gap_eV": 0.07, "density_g_per_cm3": 5.75, "volume_Å3_per_atom": 29.64, "magnetic_order": "none", "formation_energy_with_spin_orbit_eV_per_atom": -1.251, "band_gap_with_spin_orbit_eV": 0.07, "least_direct_gap_with_spin_orbit_eV": 0.07, "dimensions_of_bonding": 3, "is_polar": false, "nearest_neighbours_Å": {"C–C": 1.39, "La–C": 2.36, "La–I": 3.25}, "neighbours": {"La1": "2 C at 2.41 Å (94° apart) and 4 I (2 at 3.27 and 2 at 3.39 Å) [LaC₂I₄ octahedron, angles 86 to 95°]", "La2": "4 C (2 at 2.63 and 2 at 2.89 Å), 4 I (2 at 3.26 and 2 at 3.59 Å) and 5 La (1 at 3.59, 2 at 3.81 and 2 at 3.86 Å)", "La3 and La6": "3 C (1 at 2.36 and 2 at 2.75 to 2.82 Å), 4 I at 3.27 to 3.40 Å and 2 La at 3.46 to 3.81 Å", "La4 and La5": "4 C at 2.62 to 2.93 Å, 4 I at 3.26 to 3.54 Å and 2 La at 3.46 to 3.86 Å", "La7": "3 C (1 at 2.42, 1 at 2.66 and 1 at 2.82 Å), 4 I at 3.25 to 3.49 Å and 3 La (1 at 3.59, 1 at 3.80 and 1 at 3.83 Å)", "C1, C2, C3 and C4": "1 C at 1.39 Å and 5 La at 2.36 to 2.93 Å", "I1 and I5": "4 La at 3.26 to 3.44 Å", "I2": "4 La at 3.26 to 3.49 Å", "I3 and I4": "4 La at 3.25 to 3.59 Å", "I6": "4 La at 3.27 to 3.39 Å"}, "lowest_mixture_of_other_formulas": [{"formula": "La4C2I5", "space_group": "C2/m", "share_of_atoms": 0.688, "formation_energy_eV_per_atom": -1.391, "structure_is_from": "the Materials Project"}, {"formula": "La2C2I", "space_group": "C2/c", "share_of_atoms": 0.312, "formation_energy_eV_per_atom": -0.92, "structure_is_by_analogy": true}], "energy_above_that_mixture_meV_per_atom": -16}, "structure": {"cell": {"a": 12.051, "b": 17.75, "c": 17.735}, "sites": [["La", "4b", 0, 0.1293, 0.25], ["La", "4b", 0, 0.3314, 0.25], ["La", "8c", 0.0252, 0.3691, -0.0001], ["La", "8c", 0.0303, 0.1453, 0.4797], ["La", "8c", 0.2196, 0.2705, 0.1039], ["La", "8c", 0.223, 0.2525, 0.3806], ["La", "8c", 0.2455, 0.4855, 0.8998], ["C", "8c", 0.0023, 0.2216, 0.3498], ["C", "8c", 0.0029, 0.278, 0.0958], ["C", "8c", 0.2458, 0.4016, 0.0238], ["C", "8c", 0.2473, 0.1563, 0.4711], ["I", "8c", 0.0026, 0.2426, 0.6344], ["I", "8c", 0.0118, 0.0099, 0.8803], ["I", "8c", 0.0179, 0.4967, 0.3662], ["I", "8c", 0.2291, 0.3686, 0.7423], ["I", "8c", 0.2421, 0.1127, 0.7464], ["I", "8c", 0.247, 0.1148, 0.0065]], "relaxed_in": "r²SCAN+rVV10", "before_relaxation": {"source": "a calculated one from the Materials Project", "space_group": "C222_1", "cell": {"a": 12.139, "b": 17.877, "c": 17.874}, "sites": [["La", "4b", 0, 0.1306, 0.25], ["La", "4b", 0, 0.3303, 0.25], ["La", "8c", 0.0254, 0.3684, 0.0005], ["La", "8c", 0.0309, 0.1459, 0.4788], ["La", "8c", 0.2189, 0.2713, 0.1031], ["La", "8c", 0.2225, 0.2519, 0.3813], ["La", "8c", 0.2451, 0.486, 0.9008], ["C", "8c", 0.0027, 0.2219, 0.3497], ["C", "8c", 0.0031, 0.2778, 0.0957], ["C", "8c", 0.2452, 0.4017, 0.0233], ["C", "8c", 0.247, 0.1562, 0.4711], ["I", "8c", 0.0029, 0.2428, 0.6328], ["I", "8c", 0.01, 0.0088, 0.8804], ["I", "8c", 0.0164, 0.4966, 0.3672], ["I", "8c", 0.2304, 0.3682, 0.7432], ["I", "8c", 0.2441, 0.114, 0.7459], ["I", "8c", 0.2472, 0.1162, 0.0066]]}}, "notes_on_the_results": {"notes": ["With a gap as narrow as this crystal's, r²SCAN+rVV10 can put the wrong valley lowest, as it does in Ge.", "Through its 2 to 4 C and 4 I, each La shares faces with 0 to 4 La, edges with 7 to 9 La, and corners with 2 La.", "The relaxed crystal is itself among the listed phases, one from the Materials Project, and the Materials Project or the COD lists a sample in its space group.", "No lower state came from starting with parallel spins.", "The band gap is direct, at the zone-boundary point k = (0, 1, 0). Here k is in the reciprocal axes of the conventional cell.", "Spin–orbit coupling changes the gap by at most a third, and on average narrows the direct gaps by under a third of the least one, so the bands are taken not to be inverted by it. Its band edges weren't searched for again with spin–orbit coupling, so its gap with that may be too wide.", "In r²SCAN+rVV10, a gap as narrow as this crystal's is often half the real one, or less."], "on_the_method": {"known_error": "On compounds with a large volume per atom in our tests, it missed measured formation enthalpies by 0.06 eV per atom and volumes by 1.7% on average. Its competing phases and elements may have used any of our builds. Put on one zero, their energies agreed within 0.13 meV per atom in nine of ten, but about one magnetic run in fifty ended in another state."}}, "run_times": {"relaxation_and_ground_state": ["The learned potential PET-MAD, first guess at the structure, which DFT may not use (64 atoms): 14 s on 4 vCPUs (Intel Xeon).", "r²SCAN+rVV10 single point, 6 runs (64 atoms): from 50 s (18 k-points, light settings) to 2.8 min (18 k-points, spin-polarised, light settings) on 16 vCPUs, summing to 9.2 min.", "r²SCAN+rVV10 relaxation (64 atoms, 32 k-points, 7 steps): 4.5 min on 16 vCPUs (Intel Xeon).", "r²SCAN+rVV10 single point with band energies, 2 runs (64 atoms, 32 k-points): 2.6 min (bands at 8 k-points) and 3.4 min (bands at 42 k-points) on 16 vCPUs.", "r²SCAN+rVV10+SOC single point with band energies (64 atoms, 18 k-points, bands at 11 k-points): 9.4 min on 16 vCPUs (Intel Xeon).", "Together these used 7.8 vCPU-hours."]}}